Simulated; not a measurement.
{"property": "adsorption energy", "adsorbate": "W(NtBu)2(NMe2)2", "adsorbate_name": "bis(tert-butylimido)bis(dimethylamido)tungsten", "adsorbate_formula": "C12H30N4W", "surface": "W(110), with half a layer of O in threefold hollows (2×1)", "series": ["Adsorption of compounds of W on W(110), with half a layer of O in threefold hollows (2×1), changing the ligands", "Adsorption of W(NtBu)2(NMe2)2 on metals with adsorbed O, changing the metal, with its usual cover of O"], "definition": "The energy of the slab with one adsorbate, less those of the relaxed clean slab and the free adsorbate, so that a negative one means binding. It has no zero-point, thermal or spin–orbit term.", "method": "Plane-wave PAW DFT, with a dipole correction and Gaussian smearing of 0.2 eV, extrapolated to none. r²SCAN+rVV10 relaxed the slabs at a cutoff of 570 eV with a shifted 2×2 mesh, and their energies are single points with a shifted 3×3 mesh. rev-vdW-DF2 and vdW-DF2 each relaxed the lowest structure and its references again, with no search of its own (so a looser form may be lower in it) and with the slab scaled to its own lattice, at 510 eV (570 for vdW-DF2). The free adsorbate is in a box, at Γ with 0.01 eV of smearing, relaxed from a conformer that the learned potential OrbMol chose. The DFT code's cutoffs are the middle of a smooth edge, and its single points have its search for lower electronic states. The slab's runs have no spin, and that with the adsorbate was tested for a magnetic state.", "slab": "The slab was cut from the bulk crystal, with 4 atomic layers. The lowest 2 are held at the bulk's places. Its pattern was then repeated in a wider cell. Its cell has 96 W and 12 O, and one adsorbate on one side, which is 0.59 per nm².", "search": "The learned potential PET-MAD with D3 and another learned potential proposed poses from 240 starts and 48 further moves. DFT took a few steps in 10 trials, and went on to relax 3. The search was for the whole molecule, and didn't look for its reactions, whose products may lie much lower. Starts were put in contact, so a barrier may lie between the gas and a structure here.", "known_errors": "This sort of face wasn't checked against measurements. On others r²SCAN+rVV10 mostly bound small adsorbates too strongly, with mean errors of 23% for atoms, radicals and CO on bare metals, 31% for other molecules there and 41% on bare conducting compounds. Against the RPA on its own structures, on Cu, Ru, Mo and TiN, r²SCAN+rVV10 bound molecules more strongly by 0.42 eV on average (44%, in 38 cases), and atoms and radicals by 0.45 eV (12%, in 17). rev-vdW-DF2 did so by 21% and 13%. In 70 random cases, two searches that were at least as thorough as this one differed by over 0.05 eV in five (by up to 1.2 eV, or about 50%), and in a sixth only one of them found a minimum with the molecule whole. So a lower structure is missed in a few per cent or more. In 25 cases, 1.3 to 2 times the area moved the energy by 0.02 eV on average (1%), and 0.19 at most. On ten metallic faces two more held layers moved CO's and O's energies by 0.06 eV on average (2%), and by 0.13 at most.", "adsorption_energy_eV": {"r²SCAN+rVV10": -2.18, "rev-vdW-DF2": -1.68, "vdW-DF2": -1.03}, "agreement": "The 3 functionals agree on the sign. They span 1.15 eV, or 53% of r²SCAN+rVV10's value.", "log10_of_the_desorption_rate_per_s": {"about": "Only an estimate, which takes the binding energy for the barrier. Its prefactor of 1e16 per second is assumed, and could be off by two or three powers of ten. Each 0.1 eV of error in the energy is about another, and r²SCAN+rVV10 mostly binds too strongly, so the true rate is probably higher, and may lie outside the range. A reaction may come first.", "150 °C": {"r²SCAN+rVV10": -10, "range_over_the_functionals": [-10, 4]}, "300 °C": {"r²SCAN+rVV10": -3, "range_over_the_functionals": [-3, 7]}}, "in_r²SCAN+rVV10": {"geometry": {"about": "A bond here is a distance within 0.4 Å of the sum of two covalent radii, or 0.3 Å with H.", "binding": "Its W is bonded to 2 O of the surface; 2 of its N are each bonded to 1 W of the surface.", "bonds_to_the_surface": {"adsorbate W (which had bonds to 4 N) to surface O (which had bonds to 3 W)": {"ang": [2.25, 2.49], "bond_index_ICOBI": [0.24, 0.13]}, "adsorbate N (which had bonds to 2 C and 1 W) to surface W (which had 1 O among its neighbours)": {"ang": [2.35], "bond_index_ICOBI": [0.4]}, "adsorbate N (which had bonds to 2 C and 1 W) to surface W (which had 2 O among its neighbours)": {"ang": [2.48], "bond_index_ICOBI": [0.32]}}, "height_of_its_lowest_N_over_the_outermost_O_ang": 1.32, "its_most_changed_bonds_free_and_adsorbed_ang": {"W–N": [[1.965, 2.166], [1.965, 2.144], [1.766, 1.751], [1.766, 1.753]], "C–N": [[1.45, 1.489], [1.45, 1.479], [1.45, 1.476], [1.451, 1.476]]}, "largest_move_in_the_slab_but_for_H_ang": {"W": 0.24}, "shortest_distance_to_its_periodic_images_ang": 4.58}, "parts_of_the_energy_eV": {"straining_the_slab": 0.61, "straining_the_adsorbate": 1.87, "between_its_periodic_images_without_the_slab": -0.01, "joining_the_two_in_those_shapes": -4.65}, "rVV10's_term_within_the_whole_eV": -1.45, "bader_charges_e": {"net_on_the_adsorbate's_atoms": 0.27, "at_its_closest_bonds_before_and_after": {"surface W (which had 1 O among its neighbours)": [0.39, 0.57], "adsorbate N (which had bonds to 2 C and 1 W)": [-1.22, -1.19], "surface W (which had 2 O among its neighbours)": [0.65, 0.73], "adsorbate W (which had bonds to 4 N)": [2.5, 2.52]}}, "dipole_of_the_free_adsorbate_debye": 0.48, "work_function_clean_and_covered_eV": [5.13, 3.87], "d_band_centre_of_the_clean_site_from_the_fermi_level_eV": {"W": -0.18}, "other_relaxed_structures": [{"binding": "Its W is bonded to 2 O of the surface; 2 of its N are each bonded to 1 W of the surface.", "closest_bonds": ["adsorbate W (which had bonds to 4 N) to surface O (which had bonds to 3 W), 2.22 Å", "adsorbate N (which had bonds to 2 C and 1 W) to surface W (which had 1 O among its neighbours), 2.35 Å"], "energy_from_the_same_zero_eV": -2.11}, {"binding": "Its H is near enough to the surface's W for a long or partial bond.", "closest_bonds": ["adsorbate H (which had bonds to 1 C) to surface W (which had 1 O among its neighbours), 2.59 Å"], "energy_from_the_same_zero_eV": -1.29}], "structure": {"about": "In Å, from the slab's nearest atom, with z along the outward normal.", "cell_ang": [[13.78, 0.0, 0.0], [-3.989, 12.308, 0.0], [0.0, 0.0, 32.0]], "adsorbate": ["W 3.96 3.12 2.01", "C 4.74 4.52 5.37", "C 3.39 4.68 4.66", "C 2.97 6.15 4.64", "C 2.33 3.85 5.40", "N 3.50 4.21 3.30", "H 5.50 5.14 4.90", "H 5.07 3.48 5.33", "H 4.65 4.81 6.42", "H 2.03 6.27 4.11", "H 2.86 6.53 5.65", "H 3.72 6.75 4.12", "H 2.58 2.79 5.36", "H 1.34 4.00 4.96", "H 2.28 4.16 6.45", "C 4.32 0.46 4.89", "C 4.99 0.50 3.51", "C 6.51 0.59 3.68", "C 4.65 -0.77 2.73", "N 4.55 1.66 2.78", "H 4.58 1.33 5.48", "H 3.23 0.42 4.78", "H 4.63 -0.44 5.43", "H 7.00 0.57 2.70", "H 6.80 1.50 4.20", "H 6.87 -0.27 4.26", "H 3.57 -0.90 2.64", "H 5.05 -1.65 3.23", "H 5.08 -0.72 1.73", "C 0.99 3.53 1.85", "N 1.98 2.52 1.37", "C 1.59 1.25 2.03", "H 0.95 3.51 2.94", "H 1.28 4.53 1.55", "H 0.00 3.29 1.47", "H 0.53 1.04 1.86", "H 1.76 1.33 3.11", "H 2.18 0.42 1.64", "C 5.63 5.63 1.79", "N 5.68 4.22 1.36", "C 6.93 3.65 1.90", "H 4.71 6.11 1.46", "H 6.49 6.18 1.41", "H 5.65 5.69 2.88", "H 7.05 2.61 1.59", "H 6.91 3.68 2.99", "H 7.80 4.23 1.57"], "nearest_atoms_of_the_slab": ["O 0.00 0.00 0.00", "O 3.35 4.23 0.15", "O 1.51 6.21 0.02", "W 2.25 2.74 -0.95", "O 8.39 6.19 0.02", "W 5.02 3.89 -1.01", "O 5.05 2.04 0.05", "O 6.58 8.27 0.02", "O -1.77 2.07 0.02", "O 6.91 0.04 0.04", "O 10.19 4.12 0.03", "W 6.74 1.75 -1.12", "W 0.46 4.89 -1.19", "W 5.53 6.98 -1.19", "W 7.38 4.91 -1.20", "W 1.67 -0.33 -1.13", "O 1.84 -2.03 0.03", "W 3.15 5.87 -1.13", "W -0.15 1.72 -1.14", "W 5.88 -1.26 -1.17", "W -1.94 3.80 -1.13", "W 9.16 2.83 -1.17", "W 4.06 0.75 -1.19", "W 8.22 7.91 -1.13", "W 3.50 -2.36 -1.12", "W 10.05 5.86 -1.12"]}}, "as_the_other_functionals_relaxed_it": {"rev-vdW-DF2": {"lattice_longer_by_percent": 0.3, "bond_from_its_W_to_O_ang": 2.27}, "vdW-DF2": {"lattice_longer_by_percent": 2.7, "binding": "Its W is bonded to 1 O of the surface; 1 of its N is bonded to 1 W of the surface.", "bond_from_its_W_to_O_ang": 2.33}}, "orbital_levels_from_the_vacuum_eV": {"about": "An empty level within 1.2 eV of the vacuum is left out.", "r²SCAN+rVV10": {"free_adsorbate": {"highest_filled": -4.67}}}, "runs_below": "They are those on the slab with its adsorbate, and any that ran out of memory. The references' had like inputs, and are left out with their warnings. The first steps were stopped after six on purpose, which the DFT code can call a failure.", "run_times": ["relaxations with a learned potential, and not DFT (155 atoms): 51 s on one shared H100.", "search for poses with the learned potential PET-MAD-S 1.6.0 and D3 (155 atoms): 3,309 s on 16 vCPUs (AMD EPYC).", "run in the DFT code that needed more memory, 6 runs: 135 to 709 s each on 8 vCPUs (AMD EPYC, Intel Xeon).", "r²SCAN+rVV10 first steps from several poses in the DFT code, 3 runs (155 atoms): 1,235 to 5,036 s each on 16 vCPUs (AMD EPYC, Intel Xeon).", "r²SCAN+rVV10 relaxation, 3 runs (155 atoms): 645 to 1,284 s each on 16 vCPUs (AMD EPYC, Intel Xeon).", "r²SCAN+rVV10 single point (155 atoms): 3,055 s on 60 vCPUs (Intel Xeon).", "r²SCAN+rVV10 single point, 2 runs (155 atoms): 465 to 1,038 s each on 32 vCPUs (Intel Xeon).", "rev-vdW-DF2 relaxation (155 atoms): 1,068 s on 16 vCPUs (AMD EPYC).", "rev-vdW-DF2 single point (155 atoms): 249 s on 32 vCPUs (Intel Xeon).", "vdW-DF2 relaxation (155 atoms): 1,179 s on 16 vCPUs (AMD EPYC).", "vdW-DF2 single point (155 atoms): 338 s on 32 vCPUs (Intel Xeon)."]}